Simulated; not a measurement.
{"formula": "Pb2Cu(OH)4Cl2", "space_group": "P4mm", "property": "electronic permittivity and Born charges", "method": {"name": "HSE06 perturbation theory, with the ions held, on the structure from r²SCAN+rVV10, in its magnetic order", "program": "dft", "known_error": "In our tests of HSE06 on 15 magnetic insulators, beside four in which it gave no value or didn't finish, the electronic permittivity was typically 6% from the measured one, and no crystal's mean error was much over 10%, except in two compounds of Eu, whose values were 20 and 51% too high, but no tested crystal was molecular or hydrogen-bonded."}, "notes": ["The indices and the reflectance, at normal incidence, hold well below the gap and above the vibrations, and the polarisability is by Clausius and Mossotti's relation. A single permittivity is a mean over directions, and the single index and the reflectance follow from the mean electronic permittivity. The principal indices are listed lowest first, and the birefringence is their spread.", "Tensors have x along a and y in the plane of a and b, and a Born tensor is that of the atom at its site's listed position, with a row for each direction of the field. An element's sites are numbered in the structure's order.", "The structure's stability wasn't tested in HSE06.", "The values leave out spin–orbit coupling.", "The remaining notes are on the crystal's structure and ground state.", "r²SCAN binds monovalent Cu in oxides too weakly against divalent Cu and the metal, by about 0.1 eV for each Cu atom in our test against measurement. So it makes Cu₂O unstable against CuO and Cu, though the real one is stable. r²SCAN binds monovalent Cu in halides too weakly against divalent Cu and the metal, by 0.3 to 0.5 eV for each Cu atom in our tests against measurement. So it makes the real CuCl, CuBr and CuI unstable, and halides with less Cu too stable.", "Without a U, the gap in r²SCAN+rVV10 of a compound with moments on an open d shell can be several times too narrow.", "r²SCAN+rVV10 can choose the wrong magnetic order, or give one to a crystal that really has none."], "values": {"electronic_permittivity": 3.63, "refractive_index": 1.91, "principal_refractive_indices": [1.828, 1.944, 1.944], "birefringence": 0.116, "reflectance_below_the_gap": 0.097, "electronic_polarisability_Å3_per_formula_unit": 20.7, "electronic_permittivity_tensor": [[3.78, 0, 0], [0, 3.78, 0], [0, 0, 3.34]], "born_charges_e": [{"site": "Pb", "mean": 3.17, "tensor": [[4.08, 0, 0], [0, 3.11, 0], [0, 0, 2.34]]}, {"site": "Cu", "mean": 1.96, "tensor": [[1.98, 0, 0], [0, 1.98, 0], [0, 0, 1.94]]}, {"site": "O", "mean": -1.74, "tensor": [[-1.85, 0.31, 0.01], [0.31, -1.85, 0.01], [-0.04, -0.04, -1.54]]}, {"site": "H", "mean": 0.45, "tensor": [[0.34, 0.23, 0.23], [0.23, 0.34, 0.23], [0.21, 0.21, 0.66]]}, {"site": "Cl1", "mean": -1.57, "tensor": [[-1.58, 0, 0], [0, -1.58, 0], [0, 0, -1.53]]}, {"site": "Cl2", "mean": -1.56, "tensor": [[-1.55, 0, 0], [0, -1.55, 0], [0, 0, -1.57]]}]}, "measured": ["The measured refractive index is 1.85, for visible light polarised along c (quoted by the Handbook of Mineralogy).", "The measured refractive index is 1.98, for visible light polarised in the basal plane (quoted by the Handbook of Mineralogy).", "An index that is measured with visible or near-infrared light lies above its long-wavelength limit, and the more so the nearer the light is to the gap.", "Measured: refractive index 1.98 (diaboleite, single crystal)."], "structure": {"cell": {"a": 5.838, "c": 5.455}, "sites": [["Pb", "2c", 0.5, 0, 0], ["Cu", "1a", 0, 0, 0.3008], ["O", "4d", 0.235, 0.235, 0.2415], ["H", "4d", 0.3, 0.3, 0.3902], ["Cl", "1a", 0, 0, 0.7623], ["Cl", "1b", 0.5, 0.5, 0.6938]], "relaxed_in": "r²SCAN+rVV10", "starting_structure": "a measured one from the Crystallography Open Database"}, "ground_state": {"method": "r²SCAN+rVV10", "program": "dft", "energy_above_hull_meV_per_atom": 5, "magnetic_order": "antiferromagnetic"}, "run_times": {"this_property": ["HSE06 single point (26 atoms, 16 k-points, spin-polarised): 38 s on 16 vCPUs (AMD EPYC).", "HSE06 DFPT permittivity and Born charges with their ground state (26 atoms, 16 k-points, further k-points of its own for the field's response, spin-polarised): 4.3 min on 32 vCPUs (AMD EPYC).", "Together these used 2.5 vCPU-hours."]}}